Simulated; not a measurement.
{"formula": "Co(BrO4)2·6H2O", "space_group": "P-3m1", "property": "relaxed structure and formation energy", "method": {"name": "r²SCAN+rVV10", "program": "dft", "known_error": "On molecular and organic crystals with hydrogen in our tests, none with a Hubbard U, it put 14 formation energies 0.1 eV per atom below their measured enthalpies, and made volumes 5% too small, on average. Its competing phases and elements may have used any of our builds. Put on one zero, their energies agreed within 0.13 meV per atom in nine of ten, but about one magnetic run in fifty ended in another state."}, "notes": ["The hull is built from a list of measured and predicted phases of these elements, in the same method. Most of those were relaxed by a learned potential and then loosely by DFT, which in a few left the potential's cell as it was.", "In our tests the cohesive energies of 22 transition metals missed by 0.4 eV per atom on average, and a compound carries its elements' errors in proportion.", "The formation energy leaves out zero-point energy, which matters with so much hydrogen.", "The cohesive energy is relative to free atoms, and not to free molecules.", "A label such as O1 counts that element's sites, in the structure's order.", "Our list of phases has no other structure of this formula, so none was compared.", "Without a U, the gap in r²SCAN+rVV10 of a compound with moments on an open d shell can be several times too narrow.", "r²SCAN+rVV10 can choose the wrong magnetic order, or give one to a crystal that really has none."], "caution": "Some of these results are doubtful; see the notes after them.", "values": {"formation_energy_eV_per_atom": -0.64, "energy_above_hull_meV_per_atom": 160, "cohesive_energy_eV_per_atom": 3.26, "band_gap_eV": 1.26, "gap_is_direct": true, "least_direct_gap_eV": 1.26, "density_g_per_cm3": 2.7, "volume_Å3_per_atom": 9.65, "magnetic_order": "ferromagnetic", "kind_of_order_is_decided_in_this_method": false, "net_moment_μB_per_formula_unit": 3.0, "dimensions_of_bonding": 0, "is_polar": false, "nearest_neighbours_Å": {"H–O": 0.97, "Br–O": 1.62, "Co–O": 2.07}, "neighbours": {"Co": "6 O at 2.07 Å [CoO₆ octahedron]", "H": "1 O at 0.97 Å, facing 1 O at 1.95 Å (O–H···O 166°)", "Br": "4 O (1 at 1.62 and 3 at 1.63 Å) [BrO₄ tetrahedron]", "O1": "1 Br at 1.62 Å", "O2": "2 H at 0.97 Å (107° apart) and 1 Co at 2.07 Å", "O3": "1 Br at 1.63 Å"}, "lowest_mixture_of_other_formulas": [{"formula": "H2O", "space_group": "R-3", "share_of_atoms": 0.569, "formation_energy_eV_per_atom": -1.067, "structure_is_from": "the Materials Project"}, {"formula": "O2", "space_group": "C2/m", "share_of_atoms": 0.224, "formation_energy_eV_per_atom": -0.068, "structure_is_from": "the Materials Project"}, {"formula": "CoO2H", "space_group": "R-3m", "share_of_atoms": 0.138, "formation_energy_eV_per_atom": -1.287, "structure_is_from": "the Materials Project"}, {"formula": "Br2", "share_of_atoms": 0.069}], "energy_above_that_mixture_meV_per_atom": 160}, "measured": ["Measured at 296 K: a = 7.891 Å and c = 5.663 Å (Blackburn and Gerkin, Acta Crystallographica C, 1993; COD 2001496). The relaxed volume is 8.3% smaller. In the measured cell, the relaxed fractional coordinates put every atom within 0.20 Å of its measured place.", "Measured: volume 10.53 Å³/atom (296 K, diffraction)."], "structure": {"cell": {"a": 7.809, "c": 5.302}, "sites": [["Co", "1a", 0, 0, 0], ["H", "12j", 0.0687, 0.3375, 0.2251], ["Br", "2d", "1/3", "2/3", 0.6688], ["O", "2d", "1/3", "2/3", 0.3637], ["O", "6i", 0.1263, 0.8737, 0.2204], ["O", "6i", 0.4462, 0.5538, 0.7749]], "relaxed_in": "r²SCAN+rVV10", "before_relaxation": {"source": "a measured one from the Crystallography Open Database", "space_group": "P-3m1", "cell": {"a": 7.891, "c": 5.663}, "sites": [["Co", "1a", 0, 0, 0], ["H", "12j", 0.069, 0.316, 0.21], ["Br", "2d", "1/3", "2/3", 0.6778], ["O", "2d", "1/3", "2/3", 0.3953], ["O", "6i", 0.1251, 0.8749, 0.2104], ["O", "6i", 0.4442, 0.5558, 0.7737]]}}, "notes_on_the_results": {"notes": ["DFT reaches this structure both by itself and after a learned potential has taken the relaxation's first steps. No distortion of lower symmetry was looked for, except any that an order of spins or orbitals brings, so the crystal may be unstable against one.", "Another state ties with parallel spins, which are shown by convention.", "The lowest orders that were compared lie within 1 meV per magnetic atom of each other, so in this method the crystal would order only below about 10 K, if at all, unless other pairs of spins couple more strongly.", "Its volume ends 8% smaller and its cell's c ends 6% shorter than in the measured structure from which it began. The calculation leaves out thermal and zero-point expansion.", "The strongest bonds, judged by their lengths, form separate CoO₆H₁₂ and BrO₄ groups, and the shortest contact between those is H–O at 1.95 Å. Between atoms other than H it is O–O at 2.80 Å.", "The formation energy is relative to ferromagnetic fcc Co (lower in r²SCAN+rVV10 than its usual form), H₂ molecules, solid Br₂ and O₂ molecules.", "The magnetic order is undecided, since the lowest states are too close to rank with confidence.", "The band gap is direct, at Γ. Both edges of the gap belong to the minority spin. The valence bands are as high at M, to within 0.01 eV."]}, "run_times": {"relaxation_and_ground_state": ["r²SCAN+rVV10 single point, 5 runs (spin-polarised): from 8 s (29 atoms, 48 k-points, light settings) to 10 s (58 atoms, 24 k-points, light settings) on 16 vCPUs (AMD EPYC), summing to 45 s.", "r²SCAN+rVV10 single point, 3 runs (29 atoms, 36 k-points): from 8 s (light settings) to 14 s (spin-polarised) on 4 vCPUs (AMD EPYC), summing to 34 s.", "r²SCAN+rVV10 relaxation, 7 runs (spin-polarised): from 6 s (29 atoms, 36 k-points, 2 steps) to 43 s (58 atoms, 144 k-points, 2 steps) on 16 vCPUs (AMD EPYC), summing to 2.1 min.", "r²SCAN+rVV10 single point with band energies, 2 runs (29 atoms, 288 k-points, spin-polarised): 15 s (bands at 21 k-points) and 22 s (bands at 54 k-points) on 16 vCPUs (AMD EPYC).", "r²SCAN+rVV10 single point, 2 runs (29 atoms, 288 k-points, spin-polarised): 33 to 36 s each on 16 vCPUs (AMD EPYC).", "r²SCAN+rVV10 relaxation, 3 runs (29 atoms, spin-polarised): from 47 s (175 k-points, 2 steps) to 1.7 min (36 k-points, 12 steps) on 16 vCPUs (AMD EPYC), summing to 3.4 min.", "Together these used 2.2 vCPU-hours."]}}